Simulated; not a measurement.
{"formula": "Sr2IrO4", "space_group": "I4_1/acd", "property": "optical response and colour of a metal", "method": {"name": "r²SCAN", "program": "dft", "known_error": "In our tests on 21 metals, its reflectance near 633 nm missed the measured one by 4 percentage points in the median, but by 19 to 28 in copper, TiN and AuAl₂, and in an earlier test by 38 in VN."}, "notes": ["The spectrum is that of independent particles, without local fields or spin–orbit coupling. The free electrons' damping isn't calculated, but taken as 0.1 eV. The transitions between bands are smeared by 0.1 eV, and their lifetimes, which would smooth peaks and dips, are left out.", "A reflectance is a flat surface's at normal incidence, and the colour is that of its mirror reflection in daylight. They and ε are means over polarisations. The film is free-standing and has that mean ε, and the sunlight is AM1.5G. The sphere is far smaller than the wavelength, and a value for a range is a mean over photon energy.", "These are the figures of the magnetic order that is given, and can change much with that order. The plasma energy and colour can be far off if the moments are false.", "The lowest plasmon is taken as the first energy at which ε₁ rises through zero with an ε₂ under 2, or under 5 if that zero is sharp. The strongest peak of energy loss can lie far higher.", "The remaining notes are on the crystal's structure and ground state.", "Without a U, r²SCAN can turn an insulating oxide or halide with moments into a metal.", "The magnetic orders were compared without spin–orbit coupling, which is strong on Ir, and can change which is lowest.", "r²SCAN can give a metal moments that are too large, or that the real one lacks, and can choose the wrong order."], "caution": "Some of these results are doubtful; see the notes after them.", "values": {"unscreened_plasma_energy_of_free_electrons_eV": 2.33, "least_unscreened_plasma_energy_over_polarisations_eV": 0.2, "polarisation_of_plasmon_and_onset": "across c", "lowest_plasmon_eV": 1.22, "interband_onset_eV": null, "width_of_clear_window_above_plasmon_eV": 0.69, "reflectance_percent": {"450 nm": 25, "550 nm": 23, "633 nm": 19, "650 nm": 18}, "permittivity_at_633_nm": {"ε1": 6.3, "ε2": 0.96}, "interband_ε2": {"0.5 eV": 1.5, "0.75 eV": 0.51, "1 eV": 0.22, "1.25 eV": 0.16, "1.5 eV": 0.09, "2 eV": 1.0, "3 eV": 3.2, "5 eV": 3.1}, "colour_CIELAB": {"L*": 55, "a*": -3, "b*": -3, "C*": 4}, "sunlight_absorbed_by_an_opaque_piece_percent": 74, "daylight_through_a_10_nm_film_percent": 69, "width_of_hyperbolic_range_eV": 0.85, "absorption_of_a_small_sphere_in_water_um2_per_um3": {"400 to 700 nm": 11, "700 to 1350 nm": 10}, "mean_interband_ε2_from_800_to_2500_nm": 0.38}, "structure": {"origin_choice": 2, "cell": {"a": 5.477, "c": 25.912}, "sites": [["Sr", "16d", 0, 0.25, 0.0504], ["Ir", "8a", 0, 0.25, 0.375], ["O", "16d", 0, 0.25, 0.2953], ["O", "16f", 0.1954, 0.4454, 0.125]], "relaxed_in": "r²SCAN", "starting_structure": "a measured one from the Crystallography Open Database"}, "measured": ["The measured optical gap is 0.41 eV, for light polarised in the basal plane, a linearly extrapolated onset of absorption, at 10 K, by reflectance spectroscopy, on a single crystal, taken here to be of the form with space group I4_1/acd (Moon et al., arXiv:0910.4377, 2009).", "A measured optical gap includes the effect of vibrations, which usually narrow it, by as much as 1 eV in the widest gaps. The exciton's binding lowers it too, and only some calculations include that. It can lie above a calculated one where the gap is indirect or forbidden, or where it is read from a Tauc plot, which depends on the kind of transition that is assumed."], "ground_state": {"method": "r²SCAN", "program": "dft", "energy_above_hull_meV_per_atom": 7, "magnetic_order": "ferromagnetic", "kind_of_order_is_decided_in_this_method": false}, "notes_on_the_results": {"notes": ["A gap has been measured in this crystal, though the bands that are used here have none. So it may really be no metal, and the results hold only for the calculated state.", "The free electrons' plasma energy is 2.33 eV (2.8 across c and 0.2 along c). The plasmon is given for light polarised across c, where the crystal conducts best. With the transitions between bands, the lowest plasmon lies at 1.22 eV, where that polarisation's ε₁ rises through zero and ε₂, with the free electrons' part, is 0.66. By axis, the lowest plasmons are: 1.22 eV across c and 7.91 eV along c.", "Up to 8 eV, the mean ε₂ of the transitions between bands has local peaks of 4.4 at 2.6 eV and 7.8 at 7.0 eV. For light polarised across c, the ε₂ of the transitions between bands is already over 1 at 0.3 eV, the lowest energy that is looked at, so no onset is given. But it falls under 1 higher up. Counting only energies below 5 eV, it stays there longest from 0.64 eV, and that stretch ends at 1.91 eV. It stays under 1 from the plasmon up to 1.91 eV, which is a clear window of 0.69 eV.", "Between 0.5 and 5 eV, a small sphere of it in water absorbs with its most prominent peak at 0.98 eV, where its cross-section for each volume is 62 μm² per μm³ and ε is −3.5 + 1.1i for the polarisation that absorbs most. The sphere's plasmon needs ε₁ near −3.5 and a small ε₂.", "From 0.3 eV, the lowest energy that is looked at, to 1.15 eV the crystal is hyperbolic: ε₁ is negative for one polarisation and positive for another, and in both larger in size than ε₂. The loss matters least at 0.74 eV, where ε is −11 + 2.6i across c and 5.1 + 0.39i along c. Its upper end is set by the negative ε₁, where ε is −0.64 + 0.73i across c.", "The remaining notes are on the crystal's structure and ground state.", "The magnetic order is undecided, since the lowest states are too close to rank with confidence.", "The Ir ions lie on a symmetry axis and, by a rough count from the net moment, may have their d level partly filled. Uniform strains that split it led to no clearly lower state, but no run started from a Jahn–Teller distortion that alternates from ion to ion. So r²SCAN could have missed a gap that needs such a distortion, or an order of the orbitals or charges.", "The ground state's Fermi level lies about 0.7 eV below a gap of about 0.8 eV, with 4 holes between them for every 28 atoms.", "Spin–orbit coupling takes the ground state's density of states at the Fermi level from 0.34 to 0.26 per eV per atom.", "Spin–orbit coupling takes the ground state's largest spin moment from 0.44 to 0.09 μB."]}, "run_times": {"this_property": ["r²SCAN single point with independent-particle optics (28 atoms, 256 k-points, 180 empty bands, spin-polarised): 97 min on 16 vCPUs (AMD EPYC)."]}}